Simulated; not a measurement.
{"molecule": "MnO", "what": "The cross section and rate for the ionisation of manganese monoxide by electrons, with its polarisability, in the gas", "formula": "MnO", "about": "Each species is calculated as one molecule in vacuum, in its lowest form found. Molecules are chosen to fill series, and some have never been made.", "series": ["The ions of MO, in the gas", "The ions of MnOₙ, in the gas", "The ions of MnOFₙ, in the gas", "The ions of MnOClₙ, in the gas", "The ions of MnOBrₙ, in the gas", "The ions of MnO(OH)ₙ, in the gas"], "method": {"structure": "The lowest form found of the neutral, a sextet, from starts that the learned potential OrbMol-v2 proposed. It was relaxed in ωB97X-D3(BJ), in PySCF.", "cross_section": "The binary-encounter-Bethe (BEB) model of Kim and Rudd (Phys. Rev. A 50, 3954), a formula with no fitted constant, on the binding and kinetic energies of Hartree–Fock orbitals from PySCF 2.15.1. Those are in def2-TZVP. The level with the largest share (99%) of the orbital that ωB97X-D3(BJ)'s ion lacks is moved to ωB97M-V's vertical ionisation energy, as is any that lies above that, and the others keep Hartree–Fock's energies, which are often too deep. The rates depend strongly on those levels, so they're rougher than the peak. It's the total over all the ions that a collision gives, but leaves out excitation followed by autoionisation. Orbitals of like energies are listed together. Atoms beyond Ne have that basis uncontracted, and SBKJC core potentials, after Huo and Kim (Chem. Phys. Lett. 319, 576). Ionisation from those cores is left out.", "on_G₀W₀'s_levels": "The same sum, on ωB97X-D3(BJ)'s orbitals in that basis, with their binding energies from PySCF's G₀W₀ (density-fitted, by analytic continuation), and with no level moved. Each estimates a band of the photoelectron spectrum, without spin–orbit coupling, though beyond about 20 eV a real band often breaks up into satellites. Levels that DFT puts deeper than 40 eV only keep DFT's energies, and are marked so. A level's make-up is Löwdin's, in the free atoms' orbitals. Each spin has levels of its own, which only roughly stand for the ion's multiplets.", "dipole_and_polarisability": "ωB97M-V without its VV10 term, in PySCF, with all electrons in x2c-TZVPPall and diffuse functions. The polarisability is the electronic part alone, from the dipole in small static fields."}, "checks_against_measurements": ["On 1 measured peak cross section of a transition metal's compound, BEB on Hartree–Fock's levels is off by 0.30 Å² (2.0%), but that is too few to judge. BEB on G₀W₀'s levels is off by 9.7%.", "The rates, and the cross sections away from the peak, aren't checked.", "On 23 measured first photoelectron bands of transition metals' compounds (mostly closed shells), G₀W₀ is off by a mean of 0.25 eV (2.6%) and at most 0.7 eV, which passes the limit of 5% that was set beforehand. Their deeper levels aren't checked.", "On 16 measured polarisabilities (of hydrides, halides, three metallocenes and OsO4), ωB97M-V is off by a mean of 0.31 Å³ (3.6%), which passes the limit of 6% that was set beforehand, as do its trends. It had no case like this one, so this counts as unchecked."], "doubts": ["Some of these results are doubtful; see the notes after them."], "vertical_ionisation_energy_eV": {"ωB97M-V": 8.66, "PBE0-D3(BJ)": 8.78, "r²SCAN-D4": 9.0, "B2GP-PLYP-D3(BJ)": 8.59, "CCSD(T)": 8.8}, "Hartree–Fock_orbitals_[binding_eV,kinetic_eV,electrons]": [[8.0, 14.1, 1, "moved to the ionisation energy"], [11.5, 79.4, 2, "moved to the ionisation energy"], [13.5, 60.4, 2], [16.1, 160.8, 1], [16.6, 73.5, 1], [17.1, 172.7, 2], [17.9, 153.6, 2], [31.1, 81.7, 1], [34.4, 85.6, 1], [60.9, 91.5, 3], [75.0, 94.4, 3], [99.7, 50.2, 1], [111.6, 51.2, 1], [558.5, 794.5, 2]], "BEB_cross_section_Å²": {"10 eV": 0.327, "12 eV": 0.807, "15 eV": 1.46, "20 eV": 2.47, "30 eV": 3.8, "50 eV": 4.86, "70 eV": 5.14, "100 eV": 5.12, "200 eV": 4.38, "500 eV": 2.81, "1000 eV": 1.78}, "its_peak": {"eV": 82, "Å²": 5.17}, "BEB_rate_coefficient_for_Maxwellian_electrons_m³_per_s": {"kT = 2 eV": {"value": 3.7e-16, "with_the_methods'_highest_and_lowest_ionisation_energies": [3e-16, 3.9e-16]}, "kT = 3 eV": {"value": 2.2e-15, "with_the_methods'_highest_and_lowest_ionisation_energies": [1.8e-15, 2.2e-15]}, "kT = 5 eV": {"value": 1e-14, "with_the_methods'_highest_and_lowest_ionisation_energies": [9.3e-15, 1.1e-14]}, "kT = 10 eV": {"value": 4.2e-14, "with_the_methods'_highest_and_lowest_ionisation_energies": [4e-14, 4.3e-14]}}, "on_G₀W₀'s_levels": {"G₀W₀_levels_[binding_eV,kinetic_eV,electrons,make-up]": [[8.9, 40.8, 1, "59% Mn 4s, 26% O 2p"], [8.9, 94.1, 2, "74% O 2p, 20% Mn 3d"], [10.2, 66.4, 2, "79% O 2p, 20% Mn 3d"], [11.1, 80.3, 1, "77% O 2p"], [12.4, 128.2, 1, "59% Mn 3d, 33% O 2p"], [12.4, 170.7, 2, "100% Mn 3d"], [13.0, 135.9, 2, "78% Mn 3d, 22% O 2p"], [26.2, 84.2, 2, "88% O 2s"], [55.9, 91.8, 3, "99% Mn 3p", "DFT's"], [61.6, 93.7, 3, "99% Mn 3p", "DFT's"], [88.7, 50.1, 1, "99% Mn 3s", "DFT's"], [94.0, 50.9, 1, "99% Mn 3s", "DFT's"], [521.2, 793.9, 2, "100% O 1s", "DFT's"]], "BEB_cross_section_Å²": {"10 eV": 0.161, "12 eV": 0.646, "15 eV": 1.53, "20 eV": 2.78, "30 eV": 4.34, "50 eV": 5.68, "70 eV": 6.1, "100 eV": 6.17, "200 eV": 5.36, "500 eV": 3.46, "1000 eV": 2.19}, "its_peak": {"eV": 89, "Å²": 6.19}, "BEB_rate_coefficient_for_Maxwellian_electrons_m³_per_s": {"kT = 2 eV": 3.1e-16, "kT = 3 eV": 2e-15, "kT = 5 eV": 1.1e-14, "kT = 10 eV": 4.7e-14}, "agreement": "Its first level, at 8.94 eV, is 3% above ωB97M-V's vertical ionisation energy. Its peak is 20% above that on Hartree–Fock's levels, and its rate at kT = 3 eV is 6% below theirs."}, "in_ωB97M-V": {"dipole_moment_D": 5.4, "mean_polarisability_Å³": 7.15}, "atoms_in_ωB97X-D3(BJ)_Å": "Mn 0.000 0.000 0.000; O -1.082 -1.157 -0.323", "notes_on_the_results": {"doubts": ["In ωB97M-V, MnO⁺ at the neutral's structure is a mixture of spins (⟨S²⟩ is 6.64, against 6.00 for a pure quintet), and no energy is corrected for that."]}, "run_times": ["ωB97X-D3(BJ) relaxations of a neutral species, with its vibrations, and its single points in four functionals and with spin–orbit coupling, and its ions at that structure, its Hartree–Fock orbitals and its dipole in small fields, in PySCF (2 atoms): 205 s on 4 vCPUs (AMD EPYC).", "ωB97X-D3(BJ) single points of a neutral and its cation, with the neutral's Hartree–Fock orbitals and G0W0 levels, in PySCF (2 atoms): 29 s on 4 vCPUs (AMD EPYC)."]}